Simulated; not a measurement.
{"material": "amorphous CaSiO₃ on GaN", "family": "amorphous insulators on GaN and silicon carbide", "design": {"channel": "GaN", "host": "Si", "guest": "Ca", "share": 0.5, "nitrogen": 0}, "what": "band alignment of amorphous CaSiO₃ on GaN(0001)", "method": "The line-up is the mean of 10 stacks in r²SCAN, and the insulator's edges are the median of 6 vibrating cells in dielectric-dependent PBE0. All were quenched with the learned potential PET-MAD. The channel's edges are HSE06's, with spin–orbit coupling. The code is our DFT code, but for the channel's lattice and spin–orbit shift and the permittivity, which are VASP's. The interfaces are abrupt, with no interlayer. A stack has a gap if r²SCAN gives it over 0.3 eV at its one k-point. The others are averaged in, and the barriers are unsound if they are the majority. The optical permittivity is from r²SCAN in VASP.", "check_against_measurements": {"summary": "Barriers for holes were compared with 18 photoemission values from three groups, mostly of simple oxides on GaN. A change of insulator within one group's values was 0.63 eV off, against 1.03 eV for predicting no change, but among the metal oxides alone it was hardly better than predicting no change. Barriers for electrons failed the same check (1.6 eV off, no better than no change), and oxynitrides, the interface's own dipole and the other properties are unchecked.", "properties": {"barrier for holes": {"bar": "missed, with an error in a change of 0.63 eV, where 0.5 was allowed and predicting no change gives 1.03", "least_change_taken_as_resolved": "0.65 eV"}}, "failed": {"barrier for electrons": "an error in a change of 1.63 eV, against a bar of 0.50 and 1.60 for predicting no change"}}, "known_limit": "Against 12 measured cases on GaN and SiC, ten of this method's conduction edges were within about 0.8 eV, as often high as low. MgO's was about 3 eV too low, and that of an oxide of Al and Ti 1.5 eV too high. So a change in the barrier for electrons between insulators was no better than predicting none.", "caveats": ["By our own rule, a cell is partly crystallised if its cations' strongest Bragg peak is over half a perfect crystal's. Glassy ones have 0.15 to 0.4 of it, and some lie between.", "The hybrid's gaps of these glasses can miss those of real films by about 2 eV either way. Silica's is 9.9 eV against a measured 8.9 (Afanas'ev and Stesmans, 2000), and MgO's barriers on GaN are 2.3 eV for holes and 0.1 for electrons, against a measured 1.2 and 2.8 (Supardan and colleagues, 2019)."], "against_photoemission": "This very pair wasn't compared. In the check's SiO₂ on GaN, the barrier for holes is within 0.1 eV of the median of 2 series of measurements (whose values span 1.2 eV). This design may miss by another amount.", "percent_of_stacks_with_a_gap": 100.0, "channel_gap_ev": 3.154, "values": {"electron_barrier_ev": 2.703, "hole_barrier_ev": 1.486, "insulator_gap_ev": 7.343, "density_g_cm3": 2.652, "optical_permittivity": 2.563}, "standard_errors_of_sampling": {"electron_barrier_ev": 0.263, "hole_barrier_ev": 0.339, "insulator_gap_ev": 0.24, "density_g_cm3": 0.015, "optical_permittivity": 0.014}, "partly_crystallised_but_counted_with_the_rest": {"stacks": "0 of 10", "cells_of_the_glass": "0 of 6"}, "definitions": "The barrier for holes is the channel's valence edge less the insulator's, and that for electrons is the insulator's conduction edge less the channel's. By our own rule, the glass's valence edge passes over one filled level for every 20 anions, which in oxides usually puts it 0.2 to 0.7 eV under the highest, and with nitrogen can put it further. Its conduction edge passes over up to as many empty levels that are spread over fewer than ten atoms.", "run_times": ["r²SCAN and HSE06 on the channel's crystal in our DFT code (4 atoms): 11 s on 16 vCPUs (Intel Xeon).", "melt, quench and vibrations of the glass with PET-MAD, 6 runs (115 atoms): 2,171 to 2,565 s each on 4 vCPUs (AMD EPYC).", "r²SCAN relaxation of the glass in our DFT code, 6 runs (115 atoms): 167 to 772 s each on 16 vCPUs (AMD EPYC, Intel Xeon).", "levels of the glass in our DFT code, once with HSE06 and twice with dielectric-dependent PBE0, 6 runs (115 atoms): 275 to 864 s each on 16 vCPUs (AMD EPYC, Intel Xeon).", "melt and quench of the insulator on the channel with PET-MAD, 10 runs (297 atoms): 1,211 to 1,948 s each on 16 vCPUs (AMD EPYC).", "r²SCAN relaxation of the stack in our DFT code, 10 runs (387 atoms): 378 to 1,116 s each on 16 vCPUs (AMD EPYC, Intel Xeon)."]}